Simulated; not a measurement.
{"material": "amorphous Si₀.₈Al₀.₂O₀.₄₂N₀.₉₉ on GaN", "family": "amorphous insulators on GaN and silicon carbide", "design": {"channel": "GaN", "host": "Si", "guest": "Al", "share": 0.2, "nitrogen": 0.7}, "what": "one periodic stack of amorphous Si₀.₈Al₀.₂O₀.₄₂N₀.₉₉ and GaN(0001), with two interfaces", "formula": "Al11Ga120H18N179O25Si44", "method": "Quenched from the melt with the learned potential PET-MAD, and partly relaxed in r²SCAN with the channel's inner planes held. The barriers use this stack's line-up, HSE06 edges for the channel, and dielectric-dependent PBE0 edges for the vibrating glass. The channel is two mirrored halves, whose backs are capped with hydrogen and face each other across a gap.", "check_against_measurements": {"summary": "Barriers for holes were compared with 18 photoemission values from three groups, mostly of simple oxides on GaN. A change of insulator within one group's values was 0.63 eV off, against 1.03 eV for predicting no change, but among the metal oxides alone it was hardly better than predicting no change. Barriers for electrons failed the same check (1.6 eV off, no better than no change), and oxynitrides, the interface's own dipole and the other properties are unchecked.", "properties": {"barrier for holes": {"bar": "missed, with an error in a change of 0.63 eV, where 0.5 was allowed and predicting no change gives 1.03", "least_change_taken_as_resolved": "0.65 eV"}}, "failed": {"barrier for electrons": "an error in a change of 1.63 eV, against a bar of 0.50 and 1.60 for predicting no change"}}, "known_limit": "Against 12 measured cases on GaN and SiC, ten of this method's conduction edges were within about 0.8 eV, as often high as low. MgO's was about 3 eV too low, and that of an oxide of Al and Ti 1.5 eV too high. So a change in the barrier for electrons between insulators was no better than predicting none.", "caveats": ["By our own rule, a cell is partly crystallised if its cations' strongest Bragg peak is over half a perfect crystal's. Glassy ones have 0.15 to 0.4 of it, and some lie between.", "The hybrid's gaps of these glasses can miss those of real films by about 2 eV either way. Silica's is 9.9 eV against a measured 8.9 (Afanas'ev and Stesmans, 2000), and MgO's barriers on GaN are 2.3 eV for holes and 0.1 for electrons, against a measured 1.2 and 2.8 (Supardan and colleagues, 2019)."], "against_photoemission": "This very pair wasn't compared. In the check's Si₃N₄ on GaN, the barrier for holes is 0.53 eV above one group's measured value. Nitrogen moves the valence edge, and this design may miss by another amount.", "quench_ps": 13.8, "partly_crystallised": false, "strongest_bragg_peak_of_the_cations": 0.219, "barriers_ev": {"electrons": 2.09, "holes": 0.258}, "r2scan_gap_at_one_k_point_ev": 0.061, "largest_force_left_ev_angstrom": 0.037, "structure_from_learned_potential": {"lattice_angstrom": [[9.567, 5.524, 0.0], [-9.567, 5.524, 0.0], [0.0, 0.0, 45.638]], "sites_fractional": [["Ga", 0.0015, 0.4959, 0.6105], ["Ga", 0.1688, 0.8304, 0.6169], ["Ga", 0.001, 0.0014, 0.6157], ["Ga", 0.1672, 0.3318, 0.6128], ["Ga", 0.3309, 0.6585, 0.614], ["Ga", 0.3307, 0.1725, 0.6216], ["Ga", 0.5086, 0.4987, 0.6147], ["Ga", 0.6796, 0.8315, 0.6171], ["Ga", 0.5013, 0.9969, 0.6099], ["Ga", 0.6702, 0.3355, 0.6107], ["Ga", 0.8415, 0.6673, 0.6128], ["Ga", 0.8369, 0.166, 0.611], ["N", 0.1703, 0.6658, 0.5995], ["N", 0.335, 0.003, 0.6044], ["N", 0.1694, 0.165, 0.6009], ["N", 0.3409, 0.4994, 0.601], ["N", 0.5044, 0.8286, 0.6037], ["N", 0.4978, 0.327, 0.6016], ["N", 0.673, 0.6667, 0.5999], ["N", 0.8331, 0.9974, 0.6001], ["N", 0.6643, 0.1644, 0.5992], ["N", 0.8362, 0.4989, 0.598], ["N", 0.0078, 0.8379, 0.601], ["N", 0.0019, 0.3313, 0.5976], ["Ga", 0.1673, 0.6673, 0.5572], ["Ga", 0.3316, 0.0013, 0.5588], ["Ga", 0.1672, 0.1658, 0.5584], ["Ga", 0.3343, 0.4996, 0.5578], ["Ga", 0.5012, 0.8314, 0.558], ["Ga", 0.4978, 0.3316, 0.5582], ["Ga", 0.6675, 0.6668, 0.5577], ["Ga", 0.8336, 0.9986, 0.5576], ["Ga", 0.667, 0.1671, 0.5563], ["Ga", 0.8339, 0.5007, 0.5561], ["Ga", 0.0014, 0.8347, 0.5582], ["Ga", 0.0008, 0.3333, 0.556], ["N", 0.0, 0.5, 0.5439], ["N", 0.1667, 0.8333, 0.5439], ["N", 0.0, 0.0, 0.5439], ["N", 0.1667, 0.3333, 0.5439], ["N", 0.3333, 0.6667, 0.5439], ["N", 0.3333, 0.1667, 0.5439], ["N", 0.5, 0.5, 0.5439], ["N", 0.6667, 0.8333, 0.5439], ["N", 0.5, 0.0, 0.5439], ["N", 0.6667, 0.3333, 0.5439], ["N", 0.8333, 0.6667, 0.5439], ["N", 0.8333, 0.1667, 0.5439], ["Ga", 0.0, 0.5, 0.501], ["Ga", 0.1667, 0.8333, 0.501], ["Ga", 0.0, 0.0, 0.501], ["Ga", 0.1667, 0.3333, 0.501], ["Ga", 0.3333, 0.6667, 0.501], ["Ga", 0.3333, 0.1667, 0.501], ["Ga", 0.5, 0.5, 0.501], ["Ga", 0.6667, 0.8333, 0.501], ["Ga", 0.5, 0.0, 0.501], ["Ga", 0.6667, 0.3333, 0.501], ["Ga", 0.8333, 0.6667, 0.501], ["Ga", 0.8333, 0.1667, 0.501], ["N", 0.1667, 0.6667, 0.4869], ["N", 0.3333, 1.0, 0.4869], ["N", 0.1667, 0.1667, 0.4869], ["N", 0.3333, 0.5, 0.4869], ["N", 0.5, 0.8333, 0.4869], ["N", 0.5, 0.3333, 0.4869], ["N", 0.6667, 0.6667, 0.4869], ["N", 0.8333, 1.0, 0.4869], ["N", 0.6667, 0.1667, 0.4869], ["N", 0.8333, 0.5, 0.4869], ["N", 0.0, 0.8333, 0.4869], ["N", 1.0, 0.3333, 0.4869], ["Ga", 0.1667, 0.6667, 0.4441], ["Ga", 0.3333, 1.0, 0.4441], ["Ga", 0.1667, 0.1667, 0.4441], ["Ga", 0.3333, 0.5, 0.4441], ["Ga", 0.5, 0.8333, 0.4441], ["Ga", 0.5, 0.3333, 0.4441], ["Ga", 0.6667, 0.6667, 0.4441], ["Ga", 0.8333, 1.0, 0.4441], ["Ga", 0.6667, 0.1667, 0.4441], ["Ga", 0.8333, 0.5, 0.4441], ["Ga", 0.0, 0.8333, 0.4441], ["Ga", 1.0, 0.3333, 0.4441], ["N", 0.0, 0.5, 0.43], ["N", 0.1667, 0.8333, 0.43], ["N", 0.0, 0.0, 0.43], ["N", 0.1667, 0.3333, 0.43], ["N", 0.3333, 0.6667, 0.43], ["N", 0.3333, 0.1667, 0.43], ["N", 0.5, 0.5, 0.43], ["N", 0.6667, 0.8333, 0.43], ["N", 0.5, 0.0, 0.43], ["N", 0.6667, 0.3333, 0.43], ["N", 0.8333, 0.6667, 0.43], ["N", 0.8333, 0.1667, 0.43], ["Ga", 0.0, 0.5, 0.3872], ["Ga", 0.1667, 0.8333, 0.3872], ["Ga", 0.0, 0.0, 0.3872], ["Ga", 0.1667, 0.3333, 0.3872], ["Ga", 0.3333, 0.6667, 0.3872], ["Ga", 0.3333, 0.1667, 0.3872], ["Ga", 0.5, 0.5, 0.3872], ["Ga", 0.6667, 0.8333, 0.3872], ["Ga", 0.5, 0.0, 0.3872], ["Ga", 0.6667, 0.3333, 0.3872], ["Ga", 0.8333, 0.6667, 0.3872], ["Ga", 0.8333, 0.1667, 0.3872], ["N", 0.1667, 0.6667, 0.3731], ["N", 0.3333, 1.0, 0.3731], ["N", 0.1667, 0.1667, 0.3731], ["N", 0.3333, 0.5, 0.3731], ["N", 0.5, 0.8333, 0.3731], ["N", 0.5, 0.3333, 0.3731], ["N", 0.6667, 0.6667, 0.3731], ["N", 0.8333, 1.0, 0.3731], ["N", 0.6667, 0.1667, 0.3731], ["N", 0.8333, 0.5, 0.3731], ["N", 0.0, 0.8333, 0.3731], ["N", 1.0, 0.3333, 0.3731], ["H", 0.3333, 1.0, 0.3508], ["H", 0.1667, 0.1667, 0.3508], ["H", 0.3333, 0.5, 0.3508], ["H", 0.5, 0.8333, 0.3508], ["H", 0.6667, 0.6667, 0.3508], ["H", 0.6667, 0.1667, 0.3508], ["H", 0.8333, 0.5, 0.3508], ["H", 0.0, 0.8333, 0.3508], ["H", 1.0, 0.3333, 0.3508], ["Ga", 0.0031, 0.5005, 0.9983], ["Ga", 0.1722, 0.8295, 0.9984], ["Ga", 0.0027, 0.0059, 0.9978], ["Ga", 0.1642, 0.3315, 0.0041], ["Ga", 0.3365, 0.6735, 0.0065], ["Ga", 0.3301, 0.1568, 0.9998], ["Ga", 0.504, 0.5023, 0.0063], ["Ga", 0.6711, 0.8398, 0.9987], ["Ga", 0.5046, 0.0068, 0.0042], ["Ga", 0.6731, 0.3484, 0.9981], ["Ga", 0.8459, 0.6808, 0.9997], ["Ga", 0.8306, 0.1706, 0.9987], ["N", 0.1652, 0.6621, 0.0145], ["N", 0.3336, 0.9948, 0.0156], ["N", 0.1703, 0.1677, 0.0141], ["N", 0.3357, 0.5035, 0.0132], ["N", 0.5038, 0.8372, 0.015], ["N", 0.4976, 0.3313, 0.0127], ["N", 0.6698, 0.6716, 0.0134], ["N", 0.8342, 0.0055, 0.0137], ["N", 0.6698, 0.1783, 0.0136], ["N", 0.8434, 0.511, 0.0138], ["N", 0.0128, 0.8439, 0.0132], ["N", 0.9964, 0.3342, 0.0142], ["Ga", 0.1641, 0.6661, 0.0579], ["Ga", 0.3323, 0.9986, 0.0578], ["Ga", 0.1665, 0.1646, 0.0571], ["Ga", 0.3329, 0.4996, 0.0588], ["Ga", 0.5023, 0.8351, 0.0583], ["Ga", 0.4999, 0.3307, 0.0572], ["Ga", 0.6694, 0.6694, 0.0575], ["Ga", 0.8344, 0.0015, 0.0565], ["Ga", 0.6687, 0.1694, 0.0571], ["Ga", 0.8351, 0.5017, 0.0566], ["Ga", 0.0024, 0.8355, 0.0564], ["Ga", 0.9976, 0.3334, 0.0573], ["N", 0.0, 0.5, 0.0709], ["N", 0.1667, 0.8333, 0.0709], ["N", 0.0, 0.0, 0.0709], ["N", 0.1667, 0.3333, 0.0709], ["N", 0.3333, 0.6667, 0.0709], ["N", 0.3333, 0.1667, 0.0709], ["N", 0.5, 0.5, 0.0709], ["N", 0.6667, 0.8333, 0.0709], ["N", 0.5, 0.0, 0.0709], ["N", 0.6667, 0.3333, 0.0709], ["N", 0.8333, 0.6667, 0.0709], ["N", 0.8333, 0.1667, 0.0709], ["Ga", 0.0, 0.5, 0.1138], ["Ga", 0.1667, 0.8333, 0.1138], ["Ga", 0.0, 0.0, 0.1138], ["Ga", 0.1667, 0.3333, 0.1138], ["Ga", 0.3333, 0.6667, 0.1138], ["Ga", 0.3333, 0.1667, 0.1138], ["Ga", 0.5, 0.5, 0.1138], ["Ga", 0.6667, 0.8333, 0.1138], ["Ga", 0.5, 0.0, 0.1138], ["Ga", 0.6667, 0.3333, 0.1138], ["Ga", 0.8333, 0.6667, 0.1138], ["Ga", 0.8333, 0.1667, 0.1138], ["N", 0.1667, 0.6667, 0.1278], ["N", 0.3333, 1.0, 0.1278], ["N", 0.1667, 0.1667, 0.1278], ["N", 0.3333, 0.5, 0.1278], ["N", 0.5, 0.8333, 0.1278], ["N", 0.5, 0.3333, 0.1278], ["N", 0.6667, 0.6667, 0.1278], ["N", 0.8333, 1.0, 0.1278], ["N", 0.6667, 0.1667, 0.1278], ["N", 0.8333, 0.5, 0.1278], ["N", 0.0, 0.8333, 0.1278], ["N", 1.0, 0.3333, 0.1278], ["Ga", 0.1667, 0.6667, 0.1707], ["Ga", 0.3333, 1.0, 0.1707], ["Ga", 0.1667, 0.1667, 0.1707], ["Ga", 0.3333, 0.5, 0.1707], ["Ga", 0.5, 0.8333, 0.1707], ["Ga", 0.5, 0.3333, 0.1707], ["Ga", 0.6667, 0.6667, 0.1707], ["Ga", 0.8333, 1.0, 0.1707], ["Ga", 0.6667, 0.1667, 0.1707], ["Ga", 0.8333, 0.5, 0.1707], ["Ga", 0.0, 0.8333, 0.1707], ["Ga", 1.0, 0.3333, 0.1707], ["N", 0.0, 0.5, 0.1847], ["N", 0.1667, 0.8333, 0.1847], ["N", 0.0, 0.0, 0.1847], ["N", 0.1667, 0.3333, 0.1847], ["N", 0.3333, 0.6667, 0.1847], ["N", 0.3333, 0.1667, 0.1847], ["N", 0.5, 0.5, 0.1847], ["N", 0.6667, 0.8333, 0.1847], ["N", 0.5, 0.0, 0.1847], ["N", 0.6667, 0.3333, 0.1847], ["N", 0.8333, 0.6667, 0.1847], ["N", 0.8333, 0.1667, 0.1847], ["Ga", 0.0, 0.5, 0.2276], ["Ga", 0.1667, 0.8333, 0.2276], ["Ga", 0.0, 0.0, 0.2276], ["Ga", 0.1667, 0.3333, 0.2276], ["Ga", 0.3333, 0.6667, 0.2276], ["Ga", 0.3333, 0.1667, 0.2276], ["Ga", 0.5, 0.5, 0.2276], ["Ga", 0.6667, 0.8333, 0.2276], ["Ga", 0.5, 0.0, 0.2276], ["Ga", 0.6667, 0.3333, 0.2276], ["Ga", 0.8333, 0.6667, 0.2276], ["Ga", 0.8333, 0.1667, 0.2276], ["N", 0.1667, 0.6667, 0.2417], ["N", 0.3333, 1.0, 0.2417], ["N", 0.1667, 0.1667, 0.2417], ["N", 0.3333, 0.5, 0.2417], ["N", 0.5, 0.8333, 0.2417], ["N", 0.5, 0.3333, 0.2417], ["N", 0.6667, 0.6667, 0.2417], ["N", 0.8333, 1.0, 0.2417], ["N", 0.6667, 0.1667, 0.2417], ["N", 0.8333, 0.5, 0.2417], ["N", 0.0, 0.8333, 0.2417], ["N", 1.0, 0.3333, 0.2417], ["H", 0.3333, 1.0, 0.264], ["H", 0.1667, 0.1667, 0.264], ["H", 0.3333, 0.5, 0.264], ["H", 0.5, 0.8333, 0.264], ["H", 0.6667, 0.6667, 0.264], ["H", 0.6667, 0.1667, 0.264], ["H", 0.8333, 0.5, 0.264], ["H", 0.0, 0.8333, 0.264], ["H", 1.0, 0.3333, 0.264], ["Si", 0.744, 0.5633, 0.9424], ["N", 0.7904, 0.4091, 0.8566], ["O", 0.1336, 0.3202, 0.964], ["N", 0.1718, 0.7831, 0.6572], ["Si", 0.934, 0.2449, 0.7809], ["Si", 0.1394, 0.4658, 0.669], ["N", 0.5224, 0.8055, 0.9083], ["N", 0.873, 0.7053, 0.8708], ["Al", 0.1026, 0.9876, 0.8817], ["N", 0.8434, 0.5436, 0.9128], ["Al", 0.9603, 0.0178, 0.8219], ["O", 0.6403, 0.7767, 0.8601], ["Si", 0.5039, 0.4483, 0.9072], ["N", 0.7928, 0.8464, 0.9121], ["O", 0.2848, 0.6222, 0.6577], ["O", 0.1645, 0.8945, 0.859], ["O", 0.3063, 0.0827, 0.8207], ["N", 0.8155, 0.2959, 0.7009], ["O", 0.8878, 0.6579, 0.6512], ["N", 0.8523, 0.7171, 0.9591], ["Si", 0.4873, 0.7637, 0.872], ["Si", 0.6065, 0.3186, 0.8574], ["Al", 0.8437, 0.979, 0.7447], ["Si", 0.4977, 0.0176, 0.8886], ["Si", 0.8789, 0.6817, 0.7154], ["O", 0.9252, 0.8324, 0.6989], ["O", 0.7859, 0.8312, 0.7673], ["N", 0.242, 0.1658, 0.8888], ["N", 0.5963, 0.4512, 0.8764], ["N", 0.5961, 0.3004, 0.8203], ["N", 0.7098, 0.4102, 0.9589], ["N", 0.9085, 0.6942, 0.7531], ["N", 0.5154, 0.8702, 0.736], ["N", 0.2995, 0.1249, 0.7209], ["N", 0.5574, 0.3039, 0.6968], ["Si", 0.8686, 0.9197, 0.6791], ["N", 0.8284, 0.2444, 0.8106], ["O", 0.2694, 0.5882, 0.9343], ["Si", 0.9443, 0.8488, 0.7712], ["N", 0.1314, 0.6862, 0.8979], ["Si", 0.1525, 0.1261, 0.7334], ["N", 0.6403, 0.6292, 0.8153], ["N", 0.7028, 0.5894, 0.7011], ["N", 0.5173, 0.1735, 0.8775], ["N", 0.4613, 0.5707, 0.7649], ["O", 0.4743, 0.8829, 0.6709], ["Al", 0.0867, 0.5402, 0.7822], ["N", 0.0315, 0.8984, 0.8046], ["N", 0.0161, 0.3851, 0.7574], ["Si", 0.3819, 0.2635, 0.6958], ["O", 0.4297, 0.1883, 0.7722], ["Si", 0.2148, 0.3131, 0.7918], ["N", 0.4764, 0.7548, 0.8096], ["O", 0.185, 0.3417, 0.856], ["N", 0.8109, 0.1757, 0.9522], ["N", 0.901, 0.5134, 0.7974], ["N", 0.9965, 0.4802, 0.6536], ["Si", 0.9242, 0.8696, 0.9377], ["O", 0.3594, 0.4427, 0.8986], ["O", 0.2141, 0.2816, 0.7556], ["Si", 0.3395, 0.7988, 0.7402], ["N", 0.6478, 0.8632, 0.9587], ["Si", 0.6315, 0.6583, 0.6752], ["N", 0.7913, 0.0953, 0.765], ["N", 0.2297, 0.8038, 0.9583], ["O", 0.2685, 0.7547, 0.708], ["Si", 0.2099, 0.3024, 0.8901], ["N", 0.7649, 0.9498, 0.8178], ["Si", 0.6336, 0.7624, 0.9288], ["Al", 0.9831, 0.1678, 0.9425], ["Al", 0.584, 0.8684, 0.6999], ["O", 0.3097, 0.0849, 0.9623], ["Al", 0.2396, 0.7708, 0.8628], ["N", 0.3645, 0.0023, 0.9117], ["N", 0.0997, 0.1889, 0.7057], ["N", 0.5993, 0.5846, 0.9309], ["Si", 0.8232, 0.8339, 0.8755], ["Si", 0.1337, 0.1857, 0.6695], ["N", 0.1114, 0.4597, 0.7049], ["Si", 0.5384, 0.5139, 0.7911], ["Si", 0.9533, 0.4347, 0.7225], ["N", 0.0195, 0.993, 0.7489], ["N", 0.2595, 0.6662, 0.7645], ["N", 0.2514, 0.8087, 0.8196], ["O", 0.4624, 0.3002, 0.9233], ["Si", 0.8371, 0.3256, 0.665], ["N", 0.6052, 0.9722, 0.9089], ["O", 0.6392, 0.4781, 0.7704], ["Si", 0.1693, 0.6646, 0.9342], ["Si", 0.9895, 0.7127, 0.8998], ["Si", 0.3065, 0.7754, 0.674], ["O", 0.8089, 0.1864, 0.6493], ["N", 0.2293, 0.4835, 0.8043], ["Si", 0.3866, 0.1644, 0.9017], ["Al", 0.6009, 0.0236, 0.7583], ["Si", 0.6774, 0.2926, 0.7196], ["O", 0.7214, 0.376, 0.6529], ["N", 0.5528, 0.0179, 0.7983], ["Si", 0.3713, 0.6325, 0.7837], ["O", 0.7799, 0.9576, 0.7059], ["Al", 0.8417, 0.3891, 0.94], ["Al", 0.5096, 0.5529, 0.7272], ["O", 0.5349, 0.6862, 0.6992], ["N", 0.3738, 0.4055, 0.7082], ["Si", 0.7899, 0.3732, 0.8194], ["N", 0.9831, 0.0177, 0.9571], ["Si", 0.3925, 0.0909, 0.7445], ["N", 0.9553, 0.9828, 0.8617], ["N", 0.4553, 0.8981, 0.8598], ["Si", 0.6467, 0.4472, 0.6751], ["N", 0.9652, 0.5988, 0.7029], ["O", 0.5619, 0.1374, 0.7354], ["N", 0.0454, 0.8714, 0.9146], ["N", 0.0301, 0.4975, 0.9512], ["N", 0.082, 0.3002, 0.9121], ["Si", 0.4301, 0.2257, 0.806], ["Si", 0.7237, 0.067, 0.8052], ["N", 0.2974, 0.1975, 0.662], ["Si", 0.4303, 0.88, 0.8186], ["N", 0.5658, 0.5126, 0.6541], ["Si", 0.1782, 0.9167, 0.8219], ["Si", 0.7759, 0.5326, 0.8766], ["N", 0.382, 0.3531, 0.8047], ["Si", 0.6532, 0.0132, 0.9457], ["Si", 0.1398, 0.4287, 0.9387], ["N", 0.7216, 0.814, 0.6577], ["O", 0.5117, 0.0165, 0.9612], ["Si", 0.0102, 0.6433, 0.6675], ["Si", 0.6405, 0.7755, 0.8195], ["Si", 0.3443, 0.9723, 0.9481], ["Al", 0.1956, 0.3692, 0.7218], ["N", 0.9951, 0.0328, 0.6563], ["O", 0.3179, 0.928, 0.7525], ["N", 0.0442, 0.1932, 0.7998], ["N", 0.3259, 0.6322, 0.8619], ["N", 0.7956, 0.4163, 0.7419], ["Si", 0.8087, 0.5292, 0.7685], ["N", 0.144, 0.332, 0.6533], ["Si", 0.2612, 0.4925, 0.8414]]}, "structure_after_r2scan": {"lattice_angstrom": [[9.567, 5.524, 0.0], [-9.567, 5.524, 0.0], [0.0, 0.0, 45.638]], "sites_fractional": [["Ga", 0.9996, 0.4946, 0.6111], ["Ga", 0.167, 0.8291, 0.6172], ["Ga", 0.9988, 0.0001, 0.6159], ["Ga", 0.1658, 0.3313, 0.6132], ["Ga", 0.3293, 0.658, 0.6141], ["Ga", 0.328, 0.1713, 0.6216], ["Ga", 0.507, 0.4982, 0.615], ["Ga", 0.6775, 0.8301, 0.6173], ["Ga", 0.5008, 0.997, 0.6119], ["Ga", 0.6684, 0.3343, 0.6109], ["Ga", 0.8399, 0.666, 0.6132], ["Ga", 0.8351, 0.165, 0.6113], ["N", 0.1683, 0.6641, 0.5998], ["N", 0.3335, 0.0019, 0.6045], ["N", 0.1673, 0.1644, 0.601], ["N", 0.3391, 0.4989, 0.6011], ["N", 0.5027, 0.8279, 0.6037], ["N", 0.4965, 0.3265, 0.6017], ["N", 0.6722, 0.6659, 0.6001], ["N", 0.8312, 0.9965, 0.6002], ["N", 0.6633, 0.164, 0.5994], ["N", 0.8348, 0.4979, 0.5983], ["N", 0.006, 0.8367, 0.6012], ["N", 0.0004, 0.3307, 0.5979], ["Ga", 0.167, 0.6671, 0.5574], ["Ga", 0.3319, 0.0012, 0.5592], ["Ga", 0.1669, 0.1657, 0.5585], ["Ga", 0.3343, 0.4997, 0.5579], ["Ga", 0.5011, 0.8318, 0.5583], ["Ga", 0.4976, 0.3315, 0.5584], ["Ga", 0.6675, 0.6668, 0.5578], ["Ga", 0.8333, 0.9986, 0.5577], ["Ga", 0.6665, 0.1667, 0.5566], ["Ga", 0.8338, 0.5006, 0.5564], ["Ga", 0.0013, 0.8346, 0.5583], ["Ga", 0.0006, 0.3332, 0.5563], ["N", 0.0, 0.5, 0.5439], ["N", 0.1667, 0.8333, 0.5439], ["N", 0.0, 0.0, 0.5439], ["N", 0.1667, 0.3333, 0.5439], ["N", 0.3333, 0.6667, 0.5439], ["N", 0.3333, 0.1667, 0.5439], ["N", 0.5, 0.5, 0.5439], ["N", 0.6667, 0.8333, 0.5439], ["N", 0.5, 0.0, 0.5439], ["N", 0.6667, 0.3333, 0.5439], ["N", 0.8333, 0.6667, 0.5439], ["N", 0.8333, 0.1667, 0.5439], ["Ga", 0.0, 0.5, 0.501], ["Ga", 0.1667, 0.8333, 0.501], ["Ga", 0.0, 0.0, 0.501], ["Ga", 0.1667, 0.3333, 0.501], ["Ga", 0.3333, 0.6667, 0.501], ["Ga", 0.3333, 0.1667, 0.501], ["Ga", 0.5, 0.5, 0.501], ["Ga", 0.6667, 0.8333, 0.501], ["Ga", 0.5, 0.0, 0.501], ["Ga", 0.6667, 0.3333, 0.501], ["Ga", 0.8333, 0.6667, 0.501], ["Ga", 0.8333, 0.1667, 0.501], ["N", 0.1667, 0.6667, 0.4869], ["N", 0.3333, 1.0, 0.4869], ["N", 0.1667, 0.1667, 0.4869], ["N", 0.3333, 0.5, 0.4869], ["N", 0.5, 0.8333, 0.4869], ["N", 0.5, 0.3333, 0.4869], ["N", 0.6667, 0.6667, 0.4869], ["N", 0.8333, 1.0, 0.4869], ["N", 0.6667, 0.1667, 0.4869], ["N", 0.8333, 0.5, 0.4869], ["N", 0.0, 0.8333, 0.4869], ["N", 1.0, 0.3333, 0.4869], ["Ga", 0.1667, 0.6667, 0.4441], ["Ga", 0.3333, 1.0, 0.4441], ["Ga", 0.1667, 0.1667, 0.4441], ["Ga", 0.3333, 0.5, 0.4441], ["Ga", 0.5, 0.8333, 0.4441], ["Ga", 0.5, 0.3333, 0.4441], ["Ga", 0.6667, 0.6667, 0.4441], ["Ga", 0.8333, 1.0, 0.4441], ["Ga", 0.6667, 0.1667, 0.4441], ["Ga", 0.8333, 0.5, 0.4441], ["Ga", 0.0, 0.8333, 0.4441], ["Ga", 1.0, 0.3333, 0.4441], ["N", 0.0, 0.5, 0.43], ["N", 0.1667, 0.8333, 0.43], ["N", 0.0, 0.0, 0.43], ["N", 0.1667, 0.3333, 0.43], ["N", 0.3333, 0.6667, 0.43], ["N", 0.3333, 0.1667, 0.43], ["N", 0.5, 0.5, 0.43], ["N", 0.6667, 0.8333, 0.43], ["N", 0.5, 0.0, 0.43], ["N", 0.6667, 0.3333, 0.43], ["N", 0.8333, 0.6667, 0.43], ["N", 0.8333, 0.1667, 0.43], ["Ga", 0.0, 0.5, 0.3872], ["Ga", 0.1667, 0.8333, 0.3872], ["Ga", 0.0, 0.0, 0.3872], ["Ga", 0.1667, 0.3333, 0.3872], ["Ga", 0.3333, 0.6667, 0.3872], ["Ga", 0.3333, 0.1667, 0.3872], ["Ga", 0.5, 0.5, 0.3872], ["Ga", 0.6667, 0.8333, 0.3872], ["Ga", 0.5, 0.0, 0.3872], ["Ga", 0.6667, 0.3333, 0.3872], ["Ga", 0.8333, 0.6667, 0.3872], ["Ga", 0.8333, 0.1667, 0.3872], ["N", 0.1667, 0.6667, 0.3731], ["N", 0.3333, 1.0, 0.3731], ["N", 0.1667, 0.1667, 0.3731], ["N", 0.3333, 0.5, 0.3731], ["N", 0.5, 0.8333, 0.3731], ["N", 0.5, 0.3333, 0.3731], ["N", 0.6667, 0.6667, 0.3731], ["N", 0.8333, 1.0, 0.3731], ["N", 0.6667, 0.1667, 0.3731], ["N", 0.8333, 0.5, 0.3731], ["N", 0.0, 0.8333, 0.3731], ["N", 1.0, 0.3333, 0.3731], ["H", 0.3333, 1.0, 0.3508], ["H", 0.1667, 0.1667, 0.3508], ["H", 0.3333, 0.5, 0.3508], ["H", 0.5, 0.8333, 0.3508], ["H", 0.6667, 0.6667, 0.3508], ["H", 0.6667, 0.1667, 0.3508], ["H", 0.8333, 0.5, 0.3508], ["H", 0.0, 0.8333, 0.3508], ["H", 1.0, 0.3333, 0.3508], ["Ga", 0.9998, 0.5004, 0.9988], ["Ga", 0.1689, 0.8289, 0.9989], ["Ga", 0.9998, 0.0058, 0.9981], ["Ga", 0.1633, 0.3333, 0.0041], ["Ga", 0.3348, 0.6705, 0.0056], ["Ga", 0.3302, 0.1601, 0.0002], ["Ga", 0.4972, 0.5022, 0.9955], ["Ga", 0.6668, 0.8358, 0.9991], ["Ga", 0.5004, 0.0055, 0.0044], ["Ga", 0.6661, 0.3485, 0.9984], ["Ga", 0.8384, 0.6799, 0.9999], ["Ga", 0.8267, 0.1693, 0.9988], ["N", 0.1633, 0.6623, 0.0145], ["N", 0.3303, 0.9941, 0.0158], ["N", 0.167, 0.1674, 0.0141], ["N", 0.3298, 0.5015, 0.0146], ["N", 0.5005, 0.8371, 0.0151], ["N", 0.4945, 0.3312, 0.0132], ["N", 0.6672, 0.6715, 0.014], ["N", 0.8312, 0.0054, 0.0137], ["N", 0.6665, 0.1771, 0.0135], ["N", 0.8399, 0.5106, 0.0137], ["N", 0.0092, 0.8428, 0.0131], ["N", 0.9923, 0.3331, 0.0142], ["Ga", 0.1646, 0.6658, 0.0575], ["Ga", 0.3321, 0.9991, 0.0577], ["Ga", 0.1665, 0.1652, 0.0569], ["Ga", 0.3343, 0.4994, 0.0576], ["Ga", 0.5016, 0.8343, 0.0581], ["Ga", 0.4994, 0.3333, 0.056], ["Ga", 0.6664, 0.6669, 0.0563], ["Ga", 0.8332, 0.0006, 0.0563], ["Ga", 0.6681, 0.1698, 0.0568], ["Ga", 0.8343, 0.5018, 0.0564], ["Ga", 0.0011, 0.8348, 0.0561], ["Ga", 0.9978, 0.3334, 0.0571], ["N", 0.0, 0.5, 0.0709], ["N", 0.1667, 0.8333, 0.0709], ["N", 0.0, 0.0, 0.0709], ["N", 0.1667, 0.3333, 0.0709], ["N", 0.3333, 0.6667, 0.0709], ["N", 0.3333, 0.1667, 0.0709], ["N", 0.5, 0.5, 0.0709], ["N", 0.6667, 0.8333, 0.0709], ["N", 0.5, 0.0, 0.0709], ["N", 0.6667, 0.3333, 0.0709], ["N", 0.8333, 0.6667, 0.0709], ["N", 0.8333, 0.1667, 0.0709], ["Ga", 0.0, 0.5, 0.1138], ["Ga", 0.1667, 0.8333, 0.1138], ["Ga", 0.0, 0.0, 0.1138], ["Ga", 0.1667, 0.3333, 0.1138], ["Ga", 0.3333, 0.6667, 0.1138], ["Ga", 0.3333, 0.1667, 0.1138], ["Ga", 0.5, 0.5, 0.1138], ["Ga", 0.6667, 0.8333, 0.1138], ["Ga", 0.5, 0.0, 0.1138], ["Ga", 0.6667, 0.3333, 0.1138], ["Ga", 0.8333, 0.6667, 0.1138], ["Ga", 0.8333, 0.1667, 0.1138], ["N", 0.1667, 0.6667, 0.1278], ["N", 0.3333, 1.0, 0.1278], ["N", 0.1667, 0.1667, 0.1278], ["N", 0.3333, 0.5, 0.1278], ["N", 0.5, 0.8333, 0.1278], ["N", 0.5, 0.3333, 0.1278], ["N", 0.6667, 0.6667, 0.1278], ["N", 0.8333, 1.0, 0.1278], ["N", 0.6667, 0.1667, 0.1278], ["N", 0.8333, 0.5, 0.1278], ["N", 0.0, 0.8333, 0.1278], ["N", 1.0, 0.3333, 0.1278], ["Ga", 0.1667, 0.6667, 0.1707], ["Ga", 0.3333, 1.0, 0.1707], ["Ga", 0.1667, 0.1667, 0.1707], ["Ga", 0.3333, 0.5, 0.1707], ["Ga", 0.5, 0.8333, 0.1707], ["Ga", 0.5, 0.3333, 0.1707], ["Ga", 0.6667, 0.6667, 0.1707], ["Ga", 0.8333, 1.0, 0.1707], ["Ga", 0.6667, 0.1667, 0.1707], ["Ga", 0.8333, 0.5, 0.1707], ["Ga", 0.0, 0.8333, 0.1707], ["Ga", 1.0, 0.3333, 0.1707], ["N", 0.0, 0.5, 0.1847], ["N", 0.1667, 0.8333, 0.1847], ["N", 0.0, 0.0, 0.1847], ["N", 0.1667, 0.3333, 0.1847], ["N", 0.3333, 0.6667, 0.1847], ["N", 0.3333, 0.1667, 0.1847], ["N", 0.5, 0.5, 0.1847], ["N", 0.6667, 0.8333, 0.1847], ["N", 0.5, 0.0, 0.1847], ["N", 0.6667, 0.3333, 0.1847], ["N", 0.8333, 0.6667, 0.1847], ["N", 0.8333, 0.1667, 0.1847], ["Ga", 0.0, 0.5, 0.2276], ["Ga", 0.1667, 0.8333, 0.2276], ["Ga", 0.0, 0.0, 0.2276], ["Ga", 0.1667, 0.3333, 0.2276], ["Ga", 0.3333, 0.6667, 0.2276], ["Ga", 0.3333, 0.1667, 0.2276], ["Ga", 0.5, 0.5, 0.2276], ["Ga", 0.6667, 0.8333, 0.2276], ["Ga", 0.5, 0.0, 0.2276], ["Ga", 0.6667, 0.3333, 0.2276], ["Ga", 0.8333, 0.6667, 0.2276], ["Ga", 0.8333, 0.1667, 0.2276], ["N", 0.1667, 0.6667, 0.2417], ["N", 0.3333, 1.0, 0.2417], ["N", 0.1667, 0.1667, 0.2417], ["N", 0.3333, 0.5, 0.2417], ["N", 0.5, 0.8333, 0.2417], ["N", 0.5, 0.3333, 0.2417], ["N", 0.6667, 0.6667, 0.2417], ["N", 0.8333, 1.0, 0.2417], ["N", 0.6667, 0.1667, 0.2417], ["N", 0.8333, 0.5, 0.2417], ["N", 0.0, 0.8333, 0.2417], ["N", 1.0, 0.3333, 0.2417], ["H", 0.3333, 1.0, 0.264], ["H", 0.1667, 0.1667, 0.264], ["H", 0.3333, 0.5, 0.264], ["H", 0.5, 0.8333, 0.264], ["H", 0.6667, 0.6667, 0.264], ["H", 0.6667, 0.1667, 0.264], ["H", 0.8333, 0.5, 0.264], ["H", 0.0, 0.8333, 0.264], ["H", 1.0, 0.3333, 0.264], ["Si", 0.7342, 0.5617, 0.9423], ["N", 0.78, 0.4081, 0.8564], ["O", 0.124, 0.3187, 0.9642], ["N", 0.1684, 0.7823, 0.6576], ["Si", 0.9255, 0.2445, 0.7814], ["Si", 0.1349, 0.4638, 0.6696], ["N", 0.5137, 0.8053, 0.9083], ["N", 0.8599, 0.7034, 0.8718], ["Al", 0.0937, 0.9857, 0.8819], ["N", 0.8357, 0.5407, 0.9128], ["Al", 0.9506, 0.017, 0.8224], ["O", 0.631, 0.776, 0.8605], ["Si", 0.4939, 0.4468, 0.9068], ["N", 0.7856, 0.8513, 0.9124], ["O", 0.2806, 0.62, 0.6581], ["O", 0.1529, 0.8904, 0.8594], ["O", 0.2938, 0.0824, 0.8222], ["N", 0.8095, 0.2945, 0.7014], ["O", 0.8848, 0.6561, 0.6516], ["N", 0.8428, 0.716, 0.959], ["Si", 0.4768, 0.7623, 0.8721], ["Si", 0.5965, 0.3157, 0.8572], ["Al", 0.8358, 0.9775, 0.7454], ["Si", 0.4877, 0.0157, 0.8887], ["Si", 0.8735, 0.6795, 0.7158], ["O", 0.9189, 0.8298, 0.6992], ["O", 0.7782, 0.8296, 0.7678], ["N", 0.2321, 0.1636, 0.8893], ["N", 0.5852, 0.4467, 0.8763], ["N", 0.5847, 0.2947, 0.8202], ["N", 0.7031, 0.4094, 0.9591], ["N", 0.9018, 0.693, 0.7535], ["N", 0.5097, 0.8694, 0.7361], ["N", 0.2923, 0.1231, 0.721], ["N", 0.5516, 0.3005, 0.6969], ["Si", 0.8638, 0.9183, 0.6795], ["N", 0.818, 0.2419, 0.8109], ["O", 0.2613, 0.586, 0.9344], ["Si", 0.9365, 0.8472, 0.7716], ["N", 0.1226, 0.6851, 0.8982], ["Si", 0.1447, 0.1233, 0.7336], ["N", 0.627, 0.6248, 0.8164], ["N", 0.6974, 0.5856, 0.7015], ["N", 0.5089, 0.1721, 0.8778], ["N", 0.4526, 0.5693, 0.7654], ["O", 0.4708, 0.8812, 0.671], ["Al", 0.0778, 0.5421, 0.7825], ["N", 0.0201, 0.8956, 0.8054], ["N", 0.0056, 0.3856, 0.7582], ["Si", 0.3765, 0.2614, 0.696], ["O", 0.412, 0.1778, 0.7729], ["Si", 0.2059, 0.3124, 0.7919], ["N", 0.4662, 0.7527, 0.8103], ["O", 0.176, 0.3399, 0.8563], ["N", 0.8026, 0.1731, 0.9524], ["N", 0.8916, 0.513, 0.7979], ["N", 0.9925, 0.4786, 0.6543], ["Si", 0.9154, 0.8691, 0.9379], ["O", 0.3481, 0.4397, 0.8991], ["O", 0.203, 0.2795, 0.7556], ["Si", 0.3335, 0.7965, 0.7401], ["N", 0.6389, 0.8611, 0.9591], ["Si", 0.6274, 0.6564, 0.6759], ["N", 0.7833, 0.0934, 0.7656], ["N", 0.223, 0.802, 0.9585], ["O", 0.2642, 0.7486, 0.7079], ["Si", 0.1994, 0.2998, 0.8904], ["N", 0.7547, 0.9474, 0.8183], ["Si", 0.6254, 0.7621, 0.9287], ["Al", 0.9729, 0.165, 0.9424], ["Al", 0.579, 0.8661, 0.7002], ["O", 0.3032, 0.0832, 0.963], ["Al", 0.2289, 0.7673, 0.8629], ["N", 0.3564, 0.0024, 0.9121], ["N", 0.0956, 0.187, 0.7056], ["N", 0.5955, 0.5871, 0.9285], ["Si", 0.8133, 0.8348, 0.876], ["Si", 0.1289, 0.1833, 0.6696], ["N", 0.1055, 0.4553, 0.7055], ["Si", 0.5285, 0.5113, 0.7915], ["Si", 0.9471, 0.4325, 0.7231], ["N", 0.012, 0.9924, 0.7496], ["N", 0.252, 0.6667, 0.7649], ["N", 0.242, 0.8085, 0.8198], ["O", 0.454, 0.2998, 0.9233], ["Si", 0.8327, 0.3237, 0.6655], ["N", 0.5934, 0.9695, 0.9093], ["O", 0.6304, 0.4778, 0.7704], ["Si", 0.1622, 0.6634, 0.9344], ["Si", 0.9801, 0.7113, 0.8998], ["Si", 0.3028, 0.7733, 0.674], ["O", 0.8072, 0.1858, 0.6497], ["N", 0.222, 0.4827, 0.8046], ["Si", 0.3778, 0.1635, 0.902], ["Al", 0.5927, 0.0224, 0.7585], ["Si", 0.671, 0.2909, 0.72], ["O", 0.7163, 0.373, 0.6532], ["N", 0.5439, 0.0154, 0.7983], ["Si", 0.3627, 0.6314, 0.784], ["O", 0.7752, 0.9561, 0.7063], ["Al", 0.8355, 0.391, 0.9397], ["Al", 0.5052, 0.5503, 0.7281], ["O", 0.5329, 0.6851, 0.7003], ["N", 0.3713, 0.4037, 0.7089], ["Si", 0.7794, 0.3706, 0.8194], ["N", 0.9759, 0.0169, 0.9575], ["Si", 0.3836, 0.0875, 0.7446], ["N", 0.9468, 0.9827, 0.8622], ["N", 0.4457, 0.8969, 0.8598], ["Si", 0.6408, 0.4442, 0.6755], ["N", 0.9618, 0.5981, 0.7036], ["O", 0.5546, 0.1381, 0.7362], ["N", 0.0359, 0.8695, 0.9148], ["N", 0.0235, 0.4969, 0.9515], ["N", 0.072, 0.2977, 0.9123], ["Si", 0.4181, 0.2219, 0.8064], ["Si", 0.7146, 0.0641, 0.8052], ["N", 0.2929, 0.196, 0.6621], ["Si", 0.4206, 0.8785, 0.8187], ["N", 0.5615, 0.5111, 0.6545], ["Si", 0.1679, 0.9149, 0.8224], ["Si", 0.7645, 0.5303, 0.8768], ["N", 0.3722, 0.3503, 0.8047], ["Si", 0.6451, 0.0109, 0.9458], ["Si", 0.1313, 0.4267, 0.9387], ["N", 0.716, 0.8124, 0.6583], ["O", 0.5041, 0.0149, 0.9614], ["Si", 0.0069, 0.6426, 0.6681], ["Si", 0.6299, 0.7728, 0.82], ["Si", 0.3362, 0.9709, 0.9484], ["Al", 0.194, 0.3676, 0.7214], ["N", 0.9902, 0.0308, 0.6565], ["O", 0.3094, 0.9243, 0.7519], ["N", 0.036, 0.194, 0.8006], ["N", 0.315, 0.6303, 0.8623], ["N", 0.7878, 0.4165, 0.742], ["Si", 0.8001, 0.5279, 0.7688], ["N", 0.1416, 0.3316, 0.6537], ["Si", 0.2515, 0.4908, 0.8418]]}, "definitions": "The barrier for holes is the channel's valence edge less the insulator's, and that for electrons is the insulator's conduction edge less the channel's. By our own rule, the glass's valence edge passes over one filled level for every 20 anions, which in oxides usually puts it 0.2 to 0.7 eV under the highest, and with nitrogen can put it further. Its conduction edge passes over up to as many empty levels that are spread over fewer than ten atoms.", "run_times": ["r²SCAN and HSE06 on the channel's crystal (4 atoms): 11 s on 16 vCPUs (Intel Xeon).", "melt, quench and vibrations of the glass with PET-MAD, 6 runs (130 atoms): 995 to 1,104 s each on 4 vCPUs (Intel Xeon).", "r²SCAN relaxation of the glass in the DFT code, 6 runs (130 atoms): 115 to 200 s each on 16 vCPUs (Intel Xeon).", "levels of the glass in the DFT code, once with HSE06 and twice with dielectric-dependent PBE0, 6 runs (130 atoms): 174 to 273 s each on 16 vCPUs (AMD EPYC, Intel Xeon).", "melt and quench of the insulator on the channel with PET-MAD, 10 runs (307 atoms): 1,317 to 4,318 s each on 16 vCPUs (AMD EPYC).", "r²SCAN relaxation of the stack in the DFT code, 10 runs (397 atoms): 263 to 667 s each on 16 vCPUs (AMD EPYC, Intel Xeon)."]}